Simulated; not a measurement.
{"formula": "Hf2RhIr", "space_group": "Pmmn", "property": "Bader charges", "method": {"name": "r²SCAN, with Bader's analysis of the density", "program": "our DFT code", "known_error": "In our tests on over 100 crystals, our DFT code's and VASP's mean charges of an element differed by 0.01 e in the median, and by about 0.3 e at most, in perchlorates, where our DFT code's match a calculation with all the electrons."}, "notes": ["A Bader charge is not an oxidation state: in a salt it's usually smaller, and in an alloy it also counts how the atoms share the space.", "Our own script averages the atoms' charges, and gives any maximum of the density on a bond between two like atoms of a non-metal or metalloid to those atoms.", "Electrons between the atoms, as in an electride, count as an atom's unless the density has a maximum there.", "The values leave out spin–orbit coupling."], "caution": "The crystal's structure or ground state is in some doubt; see the notes after the results.", "values": {"mean_charges_e": {"Hf": 1.68, "Rh": -1.33, "Ir": -2.03}, "mean_basin_volumes_Å3": {"Hf": 12.9, "Rh": 19.9, "Ir": 23.7}}, "structure": {"origin_choice": 2, "cell": {"a": 4.632, "b": 6.162, "c": 4.856}, "sites": [["Hf", "4e", 0.25, 0.5017, 0.235], ["Rh", "2a", 0.25, 0.25, 0.6992], ["Ir", "2b", 0.25, 0.75, 0.726]], "relaxed_in": "r²SCAN", "starting_structure": "a calculated one from the Open Quantum Materials Database"}, "ground_state": {"method": "r²SCAN", "program": "our DFT code", "energy_above_hull_meV_per_atom": 75, "magnetic_order": "none"}, "notes_on_the_results": {"notes": ["The remaining notes are on the crystal's structure and ground state.", "The crystal lies 75 meV per atom above another structure of this formula, one from OQMD in space group Cmcm."]}, "run_times": {"this_property": ["Our DFT code, r²SCAN single point with Bader charges (8 atoms, 630 k-points): 55 s on 4 vCPUs (Intel Xeon)."]}}